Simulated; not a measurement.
{"formula": "Li2TaNbO6", "space_group": "R3", "property": "surface energy and band edges", "of": {"face": "(1 0 -1 1)", "terminations": ["half a plane of O, with O at 0.46 Å and Nb at 0.94 Å beneath it as cut", "half a plane of O, with Li at 0.25 Å, O at 0.60 Å and Ta at 1.17 Å beneath it as cut"]}, "method": {"name": "r²SCAN on a slab", "program": "dft"}, "notes": ["The cut leaves half of one plane on each side, and a face that ends in a whole plane can have very different values.", "The slab's two sides differ, so its energy and stress are their means, and any pair of numbers is in the order of the terminations.", "The slab is bare and stoichiometric. A learned potential (PET-OMat) chose its cut.", "The values leave out spin–orbit coupling.", "The remaining notes are on the crystal's structure and ground state.", "In a wide-gap oxide of Ti, V, Nb, Ta, Mo or W, the gap in r²SCAN is typically 0 to 15% below the measured edge of absorption, by our tests."], "caution": "Some of these results are doubtful; see the notes after them.", "values": {"mean_surface_energy_J_per_m2": null, "ionisation_energy_eV": null, "electron_affinity_eV": null}, "structure": {"cell": {"a": 5.136, "c": 13.84}, "sites": [["Li", "3a", 0, 0, 0], ["Li", "3a", 0, 0, 0.4965], ["Ta", "3a", 0, 0, 0.7152], ["Nb", "3a", 0, 0, 0.2159], ["O", "9b", 0.0456, 0.3437, 0.7814], ["O", "9b", 0.0466, 0.7029, 0.2817]], "relaxed_in": "r²SCAN", "starting_structure": "an ordered model of a disordered alloy, made by putting other elements into a structure from the Materials Project or the Crystallography Open Database and relaxing it with the learned potential PET-OMat", "slab": {"atoms": 100, "thickness_A": 21.2, "surface_cell": {"a": 5.48, "b": 9.1, "gamma": 94.2}}}, "ground_state": {"method": "r²SCAN", "program": "dft", "energy_above_hull_meV_per_atom": 2, "magnetic_order": "none"}, "notes_on_the_results": {"notes": ["As cut, the slab has an electric field inside, from a polar cut or from charge that passes between its sides, and it wasn't relaxed. Another termination of this face needn't have one. Such a field tilts a slab's levels, and makes its energy depend on its thickness. So its figures are unreliable, and none is given as a value.", "The cut breaks 12.1 Li–O (2.03 to 2.27 Å), 6.0 Nb–O (1.89 to 2.11 Å) and 6.0 Ta–O (1.90 to 2.10 Å) bonds per nm², for the two new faces together."], "on_the_method": {"known_error": "None applies, since it gives no value."}}, "run_times": {"this_property": ["The learned potential PET-OMat, first guess at the structure, which DFT may not use (10 atoms): 8 s on 4 vCPUs (AMD EPYC).", "The learned potential PET-OMat, screening and relaxations of candidate slabs, 6 runs (at most 128 atoms): from 1.8 min (1 face) to 10 min (14 faces) on 16 vCPUs, summing to 22 min.", "r²SCAN single point, 21 runs: from 9 s (20 atoms, 88 k-points) to 7.5 min (160 atoms, 33 k-points, cell with vacuum) on 16 vCPUs (AMD EPYC), summing to 29 min.", "r²SCAN single point, 7 runs: from 5 s (10 atoms, 120 k-points) to 35 s (40 atoms, 6 k-points, cell with vacuum) on 4 vCPUs (AMD EPYC), summing to 79 s.", "r²SCAN relaxation in a fixed cell, 4 runs (cell with vacuum): from 35 s (40 atoms, 9 k-points, 9 steps) to 3.0 min (110 atoms, 8 k-points, 15 steps) on 16 vCPUs (AMD EPYC), summing to 5.0 min.", "r²SCAN single point with band energies, 2 runs (cell with vacuum): 52 s (60 atoms, 12 k-points, bands at 29 k-points) and 2.0 min (110 atoms, 8 k-points, bands at 22 k-points) on 16 vCPUs (AMD EPYC).", "r²SCAN single point with band energies (10 atoms, 4×4×4 k-mesh, bands at 1 k-point): 3 s on 4 vCPUs (AMD EPYC).", "HSE06 single point with band energies (10 atoms, 4×4×4 k-mesh, bands at 6 k-points): 14 s on 16 vCPUs (AMD EPYC).", "HSE06 single point, 2 runs (cell with vacuum): 6.4 min (40 atoms, 6 k-points) and 7.9 min (70 atoms, 3 k-points) on 16 vCPUs (AMD EPYC).", "Together these used 20 vCPU-hours.", "These runs were for 7 cuts of its faces together."]}}